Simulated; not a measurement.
{"formula": "RuAl", "space_group": "Pm-3m", "property": "relaxed structure and ground state", "method": {"name": "BLYP", "program": "dft", "in_general": "The crystal is relaxed with density functional theory in a plane-wave PAW code, using BLYP, a GGA functional, with spin. DFT starts from a learned potential's guess (PET-MAD or PET-OMat) where that lies near the starting structure, and from the starting structure too where the guess goes far. A few collinear magnetic orders are tried wherever a moment survives, and the relaxation keeps the starting symmetry unless such an order lowers it. All this is at 0 K, for perfectly ordered crystals, without zero-point energy, spin–orbit coupling, a Hubbard U or long-range dispersion forces."}, "values": {"volume_Å3_per_atom": 14.0, "density_g_per_cm3": 7.59, "formation_energy_eV_per_atom": -0.666, "band_gap_eV": 0.0, "magnetic_order": "none"}, "structure": {"cell": {"a": 3.037}, "sites": [["Ru", "1a", 0, 0, 0], ["Al", "1b", 0.5, 0.5, 0.5]], "relaxed_in": "BLYP", "starting_structure": "a measured one from the Crystallography Open Database", "before_relaxation": {"space_group": "Pm-3m", "cell": {"a": 2.992}, "sites": [["Ru", "1a", 0, 0, 0], ["Al", "1b", 0.5, 0.5, 0.5]]}}, "measured": ["Measured at an unlisted temperature: a = 2.992 Å (Acta Metallurgica 41, 863, 1993; COD 1527371). The relaxed volume is 4.6% larger."], "notes_on_the_results": {"notes": ["Relaxed RuAl: space group Pm-3m, 2 atoms in the primitive cell, 14.00 Å³ per atom, 7.59 g/cm³", "Neighbours: Ru has 8 Al at 2.63 Å and 6 Ru at 3.04 Å. Al has 8 Ru at 2.63 Å and 6 Al at 3.04 Å.", "Formation energy: −0.666 eV per atom, from hcp Ru (space group P6_3/mmc) and fcc Al (space group Fm-3m).", "Magnetism: no moments. No lower state came from starting with parallel or opposed spins.", "Band gap (BLYP): none, so it is a metal. The density of states at the Fermi level, averaged over about 0.1 eV, is 0.88 per eV per atom."]}, "run_times": {"this_calculation": ["BLYP single point, 7 runs: from 2 s (2 atoms, 500 k-points, spin-polarised) to 8 s (4 atoms, 1,024 k-points, spin-polarised, light settings) on 4 vCPUs, summing to 25 s.", "BLYP relaxation, 2 runs (2 atoms): 5 s (3,456 k-points, 5 steps) and 10 s (8,788 k-points, 3 steps) on 4 vCPUs.", "BLYP single point with band energies (2 atoms, 1,458 k-points, bands at 248 k-points): 2 s on 4 vCPUs (Intel Xeon).", "Together these used 2.8 vCPU-minutes."]}}